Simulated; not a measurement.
{"formula": "BaNiB2O5", "space_group": "P1", "property": "refractive index and optical absorption", "method": {"name": "r²SCAN+U by independent particles, moved to HSE06's gap, without excitons, local fields, phonons or spin–orbit coupling", "program": "dft", "known_error": "We have no test on magnets, and in our tests on 54 other crystals with direct gaps over 1.2 eV, it missed the refractive index measured below the gap by 3% on average."}, "notes": ["In a magnet one shift for all transitions is crude, and those within an ion's own shell, which colour many such crystals, are missing.", "The onsets share the error of HSE06's gap. In our tests on 44 magnetic insulators of 3d metals, HSE06 missed the measured gap, mostly an edge of absorption, by 0.7 eV on average, and was usually too wide.", "The remaining notes are on the crystal's structure and ground state.", "In our tests on oxides of divalent Mn or Ni, the gap in r²SCAN with a U was mostly too narrow, by up to 1.8 eV.", "r²SCAN+U can choose the wrong magnetic order, or give one to a crystal that really has none.", "With a U, an order of the d orbitals can distort a crystal far more than it really does."], "caution": "Some of these results are doubtful; see the notes after them.", "structure": {"cell": {"a": 4.063, "b": 5.517, "c": 5.648, "alpha": 110.34, "beta": 95.99, "gamma": 93}, "sites": [["Ba", "1a", 0, 0, 0], ["Ni", "1a", 0.5416, 0.3987, 0.5876], ["B", "1a", 0.3749, 0.8679, 0.4817], ["B", "1a", 0.6103, 0.5191, 0.132], ["O", "1a", 0.2265, 0.0924, 0.5319], ["O", "1a", 0.4104, 0.7485, 0.6553], ["O", "1a", 0.498, 0.7671, 0.2434], ["O", "1a", 0.5579, 0.3284, 0.228], ["O", "1a", 0.7781, 0.4779, 0.9282]], "relaxed_in": "r²SCAN+U (U = 2.4 eV on Ni)", "starting_structure": "a calculated one from the Open Quantum Materials Database"}, "values": {"refractive_index_at_long_wavelengths": 1.7, "electronic_permittivity": 2.9, "refractive_index_at_589_nm": 1.72, "refractive_index_at_589_nm_by_polarisation": {"at 26° from a": 1.66, "at 55° from c": 1.74, "at 34° from b": 1.76}, "birefringence_at_long_wavelengths": 0.092, "birefringence_at_589_nm": 0.1, "abbe_number": 48, "onset_of_direct_absorption_at_1_per_μm_eV": 4.36, "onset_above_band_gap_eV": 0.03, "onset_of_direct_absorption_at_10_per_μm_eV": 5.6, "direct_absorption_at_589_nm_per_μm": 0, "efficiency_of_an_ideal_solar_cell_0.5_μm_thick_by_direct_absorption_percent": 0.0}, "ground_state": {"method": "r²SCAN+U", "program": "dft", "energy_above_hull_meV_per_atom": 59, "magnetic_order": "antiferromagnetic"}, "notes_on_the_results": {"notes": ["Every transition is moved up by 1.17 eV, which makes the least direct gap 4.36 eV, as in HSE06. The band gap in HSE06 is 4.33 eV, and without phonons nothing is absorbed between the two.", "The transition across r²SCAN+U's least direct gap is weak: its Kane energy 2|p|²/m is 0.03 eV, as a mean over polarisations. No transition at that point up to 3.0 eV higher has a mean Kane energy of 1 eV.", "Some polarisation reaches 1 per μm at 4.36 eV, but from 4.58 to 4.82 eV none does, and only at 4.99 eV do they all. The first polarisation lies at 17° from c and the last at 22° from a, 62° apart. In between, the strongest absorption falls back to 0.00 per μm, at 4.68 eV.", "Up to 11 eV, the mean ε₂, smoothed by 0.1 eV, has a peak of 0.90 at 6.5 eV.", "A weaker band lies below the main absorption, and the onset at 1 per μm may be either's.", "The remaining notes are on the crystal's structure and ground state.", "The crystal's relaxation began in space group C2 with 9 atoms in the primitive cell, and didn't keep that symmetry."]}, "run_times": {"this_property": ["HSE06 single point with band energies (18 atoms, 3×3×3 k-mesh, bands at 7 k-points, spin-polarised): 47 s on 16 vCPUs (AMD EPYC).", "r²SCAN+U single point with independent-particle optics (18 atoms, 192 k-points, 48-point k-mesh for the optics, 136 bands, k·p interpolation between the k-points, spin-polarised): 85 s on 16 vCPUs (AMD EPYC).", "r²SCAN+U single point with independent-particle optics (18 atoms, 192 k-points, 1 k-point for the optics, 48 empty bands, spin-polarised): 98 s on 16 vCPUs (AMD EPYC).", "Together these used 61 vCPU-minutes."]}}